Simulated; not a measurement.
{"formula": "Ba2Ca(BO3)2", "space_group": "C2/m", "property": "point defect", "of": {"defect": "Ca on Ba's site"}, "method": {"name": "r²SCAN supercell at one k-point, searched from several starting structures in PBEsol, corrected for its size, and set against HSE06's band edges", "program": "VASP 6.6.1, with our DFT code for the band edges and the permittivity, and pydefect 0.10.1 for the correction", "known_error": "This sort of defect wasn't checked systematically, but donors' levels deeper than 0.1 eV were 0.4 eV from measured ones on average, and anion vacancies' 0.6 eV, and localised holes were up to 0.8 eV too deep; formation energies were 0.5 eV off for Schottky and Frenkel pairs, nearly all in halides, and a like calculation of neutral oxygen vacancies was 0.8 eV off."}, "notes": ["Charges from +2 to −2 were calculated, in a supercell of 66 atoms whose images lie 9.7 Å apart. There, at one mean-value k-point, away from Γ, VASP relaxed 19 defect structures with PBEsol, and then, with r²SCAN, the best at each charge that the defect held. A relaxation stops, often at its first step in the second functional, once it is predicted to gain under 4 meV more in the first or 8 meV in the second, and that gain is counted. One that runs out of steps may have up to 50 meV left. The size correction (after Kumagai and Oba) uses a static permittivity of 10.9 to 13.0 by axis.", "An electron that might trap itself beside it wasn't sought. This Ca has its usual valence at a charge of 0, so at −2 the last electrons may be trapped on the host's atoms beside it. Only the nearest neighbours are listed, so longer bonds may be left out. HSE06 often makes so wide a gap too narrow, by a few tenths of an eV or, in the widest, by over 2 eV, so levels may lie further from one edge or both than is given, and one just inside the true gap may be missed. The edges' error also passes into the formation energies of charged states, and of those with a shallow or localised carrier.", "The remaining notes are on the crystal's structure and ground state.", "The gap in r²SCAN is typically 20 to 30% too narrow, by our tests."], "structure": {"cell": {"a": 9.674, "b": 5.446, "c": 6.64, "beta": 119.52}, "sites": [["Ba", "4i", 0.2115, 0, 0.6843], ["Ca", "2a", 0, 0, 0], ["B", "4i", 0.4371, 0, 0.2449], ["O", "4i", 0.2771, 0, 0.1763], ["O", "8j", 0.0176, 0.2805, 0.2733]], "relaxed_in": "r²SCAN", "starting_structure": "a measured one from the Crystallography Open Database"}, "values": {"host_band_gap_eV": 5.9, "stable_charges": [1, 0, -2], "transition_levels": [{"charges": "+1/0", "above_valence_band_eV": 0.95, "below_conduction_band_eV": 4.94, "kind": "hole localised at the defect"}, {"charges": "0/-2", "above_valence_band_eV": 5.38, "below_conduction_band_eV": 0.52}], "formation_energy_with_fermi_level_at_valence_band_top_eV": {"+1": -0.28, "0": 0.67, "-1": 6.44, "-2": 11.43}, "formation_energy_with_fermi_level_in_mid_gap_eV": 0.67, "growth_for_these_energies": {"favours_the_defect": "most", "chemical_potentials_from_elements_at_0_K_eV": {"Ca": -5.34, "Ba": -5.09}, "in_equilibrium_with": ["solid Ca₃(BO₃)₂ from the Materials Project"]}, "opposite_growth": {"chemical_potentials_from_elements_at_0_K_eV": {"Ca": -5.34, "Ba": -4.51}, "in_equilibrium_with": ["solid Ba₃(BO₃)₂ from our own calculations"], "adds_to_formation_energy_eV": 0.57}, "unpaired_electrons": {"+1": 1, "0": 0, "-2": 0}, "capture_of_a_carrier": {"charge_before": 1, "captures": "electron", "zero_phonon_line_eV": 4.94, "relaxation_energy_eV": 1.22, "mean_phonon_energy_meV": 78, "huang_rhys_factor": 15.6, "classical_barrier_to_nonradiative_capture_eV": 2.82, "emission_peak_if_radiative_eV": 3.72, "emission_width_at_300_K_eV": 0.77}}, "ground_state": {"method": "r²SCAN", "program": "our DFT code", "energy_above_hull_meV_per_atom": 0, "magnetic_order": "none"}, "notes_on_the_results": {"notes": ["Aligned by the mean electrostatic potential, HSE06's valence-band top lies 0.82 eV below r²SCAN's, and its conduction-band bottom 0.34 eV above r²SCAN's, whose gap is 4.73 eV with the supercell's settings. Unless it is said below, a deep level stays put while those edges move, so its depth changes by that edge's shift.", "At the level (+1/0) the hole is localised on a pair of O that were 2.41 Å apart. Its energy is taken from the orbital that it empties, in the distorted cell with that orbital filled, since r²SCAN would spread it out, and moves with the valence-band top from r²SCAN to HSE06. The level (0/−2) takes more than one electron at once (negative U), and there the charge −1 lies 0.39 eV higher.", "At a charge of 0, it has 8 O at 2.51 to 2.91 Å and 4 B at 2.93 to 3.18 Å, where Ba had 9 O at 2.77 to 3.01 Å and 4 B at 3.19 to 3.26 Å (of which 1 O is now 3.20 Å away), and lies 0.3 Å off the site. At a charge of −2, it has 7 O at 2.29 to 2.64 Å and 4 B at 2.68 to 3.26 Å, where Ba had 9 O at 2.77 to 3.01 Å and 4 B at 3.19 to 3.26 Å (of which 4 O are now 3.03 to 4.24 Å away), and lies 1.1 Å off the site. At a charge of +1 the defect has the localised hole. It is shared by two O, which close from 2.41 to 2.24 Å and hold 60% and 27% of its orbital.", "At a charge of +1 the defect can capture an electron from the conduction-band bottom, which frees 4.94 eV. The atoms then move, by 3.8 amu^½ Å in mass-weighted distance, and give 1.22 eV to phonons, so the emission peaks at 3.72 eV. Of that relaxation, 0.44 eV is the correction for the cell's size, mostly for the ions' polarisation beyond it. The motion and its forces are only those within the cell. By the forces that set off that motion, the phonons' mean energy is 78 meV, and so the Huang–Rhys factor is 16. That makes the band 0.73 eV wide at half its height in the cold, and 0.77 eV at 300 K. The two states' parabolas cross 2.8 eV up, which is the classical barrier to capture without light. Any error in HSE06's gap passes into these energies. Stiff modes rule the phonons' mean energy, so the Huang–Rhys factor is a lower bound. In our tests in GaN, this method's emission peaks were 0.15 to 0.9 eV too low.", "By this method a hole also traps itself in the perfect crystal, by 0.69 eV, so no more than the rest of its depth binds it to the defect.", "O₂ is taken as no richer than at 1000 K and 1 bar, and all else is at 0 K. With the Fermi level less than 0.28 eV above the valence-band top, or less than 0.18 eV below the conduction-band bottom, its energy is below zero, so it would form until it had pushed the Fermi level back."]}, "run_times": {"this_property": ["Our DFT code, r²SCAN single point (11 atoms, 60 k-points): 13 s on 4 vCPUs (AMD EPYC).", "Our DFT code, HSE06 single point (11 atoms, 36 k-points): 19 s on 16 vCPUs (AMD EPYC).", "Our DFT code, r²SCAN single point with band energies (11 atoms, 135 k-points, bands at 4 k-points): 17 s on 4 vCPUs (AMD EPYC).", "Our DFT code, r²SCAN DFPT Γ-point phonons, permittivity and Born charges with their ground state (11 atoms, 60 k-points, further k-points of its own for the field's response): 18 s on 16 vCPUs (AMD EPYC).", "pydefect, finite-size charge corrections, 29 runs: 2 to 8 s each on 4 vCPUs (AMD EPYC), summing to 1.9 min.", "Its runs, timed or not, include those on the perfect crystal, and any on an element, but not those behind its hull of competing phases."]}}